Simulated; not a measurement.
{"formula": "CoF2", "space_group": "Pa-3", "property": "magnetic ground state among collinear orders", "method": {"name": "r²SCAN+U (U = 2.3 eV on Co)", "program": "dft", "known_error": "On oxides and halides with a U in our tests, it told rightly whether a magnet has a net moment or is an antiferromagnet in 158 of 184, missed measured ordered moments by 0.3 μB on average, and gave an order to 10 of 11 that really have none. Its competing phases and elements may have used one too. Put on one zero, their energies agreed within 0.13 meV per atom in nine of ten, but about one magnetic run in fifty ended in another state."}, "notes": ["The moments are spins alone, and a site's is that within a sphere whose radius is about 0.4 of its atom's shortest bond.", "In our tests on five chlorides and bromides, the gap in r²SCAN with a U was up to 1.5 eV too narrow. We have tested no fluoride, whose gap may be several eV too narrow."], "caution": "Some of these results are doubtful; see the notes after them.", "values": {"magnetic_order": "antiferromagnetic", "kind_of_order_is_decided_in_this_method": true, "net_moment_μB_per_formula_unit": 0.0, "site_moments_μB": {"Co": [2.66, -2.66]}, "list_of_orders": [{"order": "the ground state's order (spins opposed in 2/3 of the Co–Co pairs at 3.57 Å and none at 5.05 Å)", "energy_meV_per_magnetic_atom": -14.7}, {"order": "spins opposed in 2/3 of the Co–Co pairs at 3.57 Å and 1/3 at 5.05 Å", "energy_meV_per_magnetic_atom": -14.6}, {"order": "spins opposed in half of the Co–Co pairs at 3.57 Å and all at 5.05 Å", "energy_meV_per_magnetic_atom": -11.0}, {"order": "spins opposed in half of the Co–Co pairs at 3.57 Å and none at 5.05 Å", "energy_meV_per_magnetic_atom": -11.0}, {"order": "parallel spins", "energy_meV_per_magnetic_atom": 0}]}, "structure": {"cell": {"a": 5.052}, "sites": [["Co", "4a", 0, 0, 0], ["F", "8c", 0.3342, 0.3342, 0.3342]], "relaxed_in": "r²SCAN+U (U = 2.3 eV on Co)", "starting_structure": "a calculated one from the Materials Cloud three-dimensional crystals database, as copied in the data set Massive Atomic Diversity"}, "ground_state": {"method": "r²SCAN+U", "program": "dft", "energy_above_hull_meV_per_atom": 25}, "notes_on_the_results": {"notes": ["By their coarse meshes of k-points, the list's energies can be several meV off.", "The crystal lies 25 meV per atom above another structure of this formula, a measured one (COD 2103614) in space group P4_2/mnm.", "Spins are opposed in 2/3 of the Co–Co pairs at 3.57 Å and in none at 5.05 Å. The spins form alternating (100) layers, 2.5 Å apart.", "This is the lowest state found from eight collinear starts. The list's distances and energies, per Co, are from rougher runs with fewer k-points, on the structure relaxed from parallel spins. With the full k-points, and relaxed only where that promised a gain, this state lies 14.7 meV per Co below parallel spins. Relaxing this order promised next to no gain, so its structure is the one to which the parallel start relaxed. The list leaves out further states, from −11.0 up.", "The electrons with a U may settle in several states, and this is the lowest that a search found in this cell. A run that starts from free atoms' orbitals, with high parallel spins, ends instead in a metal. Before DFT's relaxation, which may have begun from a structure that a learned potential had relaxed, that lies 321 meV per atom above the lowest state that a search of the orbitals finds."]}}